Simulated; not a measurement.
{"material": "P-6m2 WC(11-20) on I4/mmm TiAl₃(112)", "family": "joints between two conductors", "design": {"substrate": "TiAl3", "film": "WC", "fit": 1}, "method": "One abrupt interface between two stoichiometric slabs in vacuum, at 0 K, with the film strained to the substrate. Indices are on the axes of each space group's standard setting. Each crystal was relaxed beforehand in r²SCAN+rVV10 in VASP. The learned potential PET-MAD ranked its faces and endings, and with D3 chose the arrangement, and but for magnetic metals and some other magnets set the film's thinning and inner displacements and each slab's far face, which DFT holds as they are. r²SCAN+rVV10 in our DFT code (PAW, 480 eV, dipole correction) relaxed up to 6 Å on each side of the interface, and the same atoms of each slab alone, for up to three pairs of endings. The values are those of the pair with the highest work of separation less the cost of its two cuts, which is the potential's less what the bare slabs gain in DFT.", "check_against_measurements": {"summary": "The works were compared with published values for 30 pairs. The 6 pairs of solid elements, whose values rest on estimated surface energies, were 0.27 J/m² off (root mean square), but the 24 of a metal on a carbide, nitride or boride, mostly measured as liquid drops and then raised by 28% (the median by which the solid metals' calculated surface energies exceed their liquids' measured surface tensions), were 1.3 J/m² too high on average, and their differences hardly beat predicting none (1.15 against 1.26 J/m²). The work functions of 41 faces, nearly all of elements, were 0.31 eV off, and 0.11 eV too low on average. Works between other compounds, and the distance, are unchecked. About a fifth of the library was added after this comparison: most of its magnets, ordered alloys and semimetals, every crystal of over 24 atoms, and those with Pr, Nd or a noble gas.", "properties": {"work of separation": {"bar": "missed, with an error in a change of 1.18 J/m², against a bar of 0.45 and 1.44 for predicting no change", "least_change_taken_as_resolved": "1.45 J/m²"}, "contact potential": {"bar": "missed, with an error in a change of 0.41 eV, against a bar of 0.30 and 0.82 for predicting no change", "least_change_taken_as_resolved": "0.45 eV"}}}, "warnings": ["Nothing tests how far the two crystals would react in time, or whether this interface could be grown. Other faces, endings or oxygen contents can give very different values."], "substrate": {"formula": "TiAl3", "space_group": "I4/mmm", "lattice_lengths_A": [3.816, 3.816, 8.548], "face": "(112)", "cells_in_the_ending": 1, "outer_planes_before_relaxing": "TiAl₃, TiAl₃ at 2.3 Å", "on_the_relaxed_bare_face": "each element's outermost atom lies at a depth of 0.0 Å for Al and 0.2 Å for Ti", "bare_work_function_eV": 4.22}, "film": {"formula": "WC", "space_group": "P-6m2", "lattice_lengths_A": [2.905, 2.905, 2.833], "face": "(11-20)", "cells_in_the_ending": 1, "outer_planes_before_relaxing": "WC, WC at 1.5 Å, WC at 2.9 Å", "on_the_relaxed_bare_face": "each element's outermost atom lies at a depth of 0.0 Å for W and 0.0 Å for C", "note": "The lattice lengths are the unstrained crystal's, and the bare levels the strained film's.", "bare_work_function_eV": 4.83}, "fit": "2 cells of WC(11-20) on 1 of TiAl₃(112), with [1-100] along [11-1], in 27.3 Å² and 56 atoms; the film is strained by +0.5% and −4.8% in the plane and +1.2% along its normal", "values": {"work_of_separation_J_per_m2": 4.42, "shortest_distance_across_A": 2.08, "contact_potential_eV": 0.6}, "standard_errors": {}, "definitions": {"work_of_separation_J_per_m2": "The energy to part the interface into two relaxed slabs, with the film still strained.", "shortest_distance_across_A": "The shortest distance between an atom of the substrate and one of the film.", "contact_potential_eV": "The film's work function less the substrate's, on the bare faces that join."}, "search": ["the learned potential PET-MAD, with D3's dispersion, relaxed 32 placings, and has a work of separation of 4.88 J/m² for this one", "TiAl₃ ends, before relaxing and in one cell of its face, in TiAl₃, TiAl₃ at 2.3 Å", "WC ends, before relaxing and in one cell of its face, in WC, WC at 1.5 Å, WC at 2.9 Å"], "other_endings": [], "bonding": "shortest distance across 2.08 Å (C–Al, the film's atom first); contacts within 1.17 times their covalent radii and 0.7 Å of both atoms' shortest: C–Al 7.3 per nm² at 2.08 Å, C–Ti 7.3 per nm² at 2.23 Å, W–Al 14.7 per nm² at 2.65–2.69 Å, W–Ti 3.7 per nm² at 2.77 Å", "structure": {"cell_A": [[5.054, 0.0, 0.0], [0.0, 5.396, 0.0], [0.0, 0.0, 38.4]], "symbols": "Ti Al Al Al Ti Al Al Al Ti Al Al Al Ti Al Al Al Ti Al Al Al Ti Al Al Al W C W C W C W C W C W C W C W C W C W C W C W C W C W C W C W C", "substrate_atoms": 24, "positions_from_the_learned_potential_A": [[2.91, 2.7, 7.51], [2.72, 0.0, 7.4], [0.32, 1.39, 7.45], [0.32, 4.01, 7.46], [4.33, 0.0, 9.7], [4.36, 2.7, 9.76], [1.81, 4.05, 9.73], [1.81, 1.35, 9.73], [0.73, 2.7, 12.01], [0.73, 5.4, 12.01], [3.26, 1.35, 12.01], [3.26, 4.05, 12.01], [2.17, -0.0, 14.29], [2.17, 2.7, 14.29], [4.7, 4.05, 14.29], [4.7, 1.35, 14.29], [3.64, 2.7, 16.6], [3.66, 5.39, 16.52], [1.07, 1.35, 16.55], [1.07, 4.04, 16.55], [5.0, 5.4, 19.04], [4.68, 2.7, 19.4], [2.53, 4.06, 18.65], [2.53, 1.34, 18.65], [4.51, 0.0, 31.0], [3.03, 1.35, 30.93], [2.08, 0.0, 29.65], [0.39, 1.35, 29.63], [4.6, 0.0, 28.15], [2.91, 1.35, 28.14], [2.07, 0.0, 26.68], [0.38, 1.35, 26.68], [4.59, 0.0, 25.2], [2.91, 1.35, 25.2], [2.07, 0.0, 23.74], [0.38, 1.35, 23.72], [4.59, 0.0, 22.22], [2.91, 1.35, 22.27], [2.05, 0.0, 20.85], [0.38, 1.33, 20.77], [4.51, 2.7, 31.0], [3.03, 4.05, 30.93], [2.08, 2.7, 29.65], [0.39, 4.05, 29.63], [4.6, 2.7, 28.15], [2.91, 4.05, 28.14], [2.07, 2.7, 26.68], [0.38, 4.05, 26.68], [4.6, 2.7, 25.2], [2.9, 4.05, 25.2], [2.07, 2.7, 23.74], [0.38, 4.05, 23.72], [4.59, 2.7, 22.25], [2.91, 4.05, 22.27], [2.02, 2.7, 20.87], [0.38, 4.06, 20.77]], "relaxed_positions_A": [[2.91, 2.7, 7.51], [2.72, 0.0, 7.4], [0.32, 1.39, 7.45], [0.32, 4.01, 7.46], [4.33, 0.0, 9.7], [4.36, 2.7, 9.76], [1.81, 4.05, 9.73], [1.81, 1.35, 9.73], [0.73, 2.7, 12.01], [0.73, 5.4, 12.01], [3.26, 1.35, 12.01], [3.26, 4.05, 12.01], [2.17, 0.0, 14.29], [2.17, 2.7, 14.29], [4.7, 4.05, 14.29], [4.7, 1.35, 14.29], [3.66, 2.7, 16.63], [3.69, 5.4, 16.55], [1.09, 1.36, 16.54], [1.09, 4.04, 16.54], [5.03, 5.4, 19.08], [4.6, 2.7, 19.51], [2.53, 4.08, 18.68], [2.53, 1.31, 18.68], [4.49, 0.0, 31.05], [3.01, 1.35, 30.98], [2.06, 0.0, 29.7], [0.37, 1.35, 29.68], [4.58, 0.0, 28.2], [2.89, 1.35, 28.19], [2.05, 0.0, 26.73], [0.36, 1.35, 26.73], [4.58, 0.0, 25.26], [2.89, 1.35, 25.27], [2.05, 0.0, 23.81], [0.36, 1.35, 23.79], [4.59, 0.0, 22.29], [2.9, 1.36, 22.33], [2.04, 0.0, 20.93], [0.36, 1.33, 20.84], [4.49, 2.7, 31.05], [3.01, 4.05, 30.98], [2.06, 2.7, 29.7], [0.37, 4.05, 29.68], [4.58, 2.7, 28.2], [2.89, 4.05, 28.19], [2.05, 2.7, 26.73], [0.36, 4.05, 26.73], [4.57, 2.7, 25.26], [2.89, 4.05, 25.27], [2.05, 2.7, 23.81], [0.36, 4.05, 23.79], [4.57, 2.7, 22.31], [2.9, 4.04, 22.33], [2.0, 2.7, 20.93], [0.36, 4.07, 20.84]], "largest_force_eV_per_A": 0.053}, "run_times": ["structure search with the learned potential PET-MAD and D3 (56 atoms): 112 s on 16 vCPUs (Intel Xeon).", "r²SCAN+rVV10 relaxation of a slab in our DFT code, 3 runs (24 to 56 atoms): 22 to 78 s each on 16 vCPUs (AMD EPYC).", "r²SCAN+rVV10 single point of a slab in our DFT code, 3 runs (24 to 56 atoms): 9 to 44 s each on 16 vCPUs (AMD EPYC)."]}